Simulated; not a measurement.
{"series": "MoBr3*, on the clean faces of conductors", "what_changes": "the face", "about": "These values are gathered from the members' own records, and the series may have further members that aren't given here. A pair of members is compared in the methods that have both. The methods disagree on it if two put it in opposite orders, each by more than any stated margin, and it's otherwise too close to tell if one is within that margin. Signs are counted likewise. A percentage is null where the mean size is within the margin. Agreement between methods doesn't show that they're right.", "quantities": [{"quantity": "the energy of MoBr3(g) → MoBr3*, in eV", "methods_and_checks": ["Plane-wave PAW DFT. rev-vdW-DF2 made the structures and vibrations, from starts that learned potentials proposed, and r²SCAN+rVV10, optB88-vdW and RPBE are single points on those structures. optB88-vdW is close kin to rev-vdW-DF2, so their agreement shows little, and RPBE has no dispersion, so it binds large fragments too weakly. A star marks what is adsorbed. Each fragment is alone in its cell on a clean face, where a film that grows is crowded and rough. Energies are electronic, with no zero-point energy unless they say so. Against 9 binding energies of H, O and small molecules on Ru, Rh and Ir, derived from measurements, the mean absolute error was 0.33 eV (29% of the mean size) in rev-vdW-DF2, 0.49 (43%) in r²SCAN+rVV10, 0.33 (29%) in optB88-vdW and 0.29 (25%) in RPBE. In rev-vdW-DF2, all of them were too strong. RPBE's error is mostly that of NH₃ and two alkanes, which it binds too weakly or not at all. In rev-vdW-DF2, 7 differences between them of over 0.2 eV (0.61 on average) were 25% off, and 100% had the right sign. So rev-vdW-DF2 missed our pass mark (0.2 eV and 25%, with differences under 50% off and 85% right in sign). Trends between faces are barely tested. No measured case had a halogen, a precursor or a large ligand, or was on Mo or a compound. In all 26 whole reactions that were checked against tabulated enthalpies (of metal halides, carbonyls and RuO₄), all four methods put the way from the gaseous precursor to the film too far uphill, by a mean 1.6 to 1.9 eV a molecule (47% to 57% of the mean size). Their spread doesn't show this error, and how it's shared among the steps is unknown."], "members": [{"member": "Mo(111)", "note": "In DFT 1 of its 4 starts didn't stay whole, and the lowest of those became MoBr2* + Br*, so this minimum may be a high and short-lived one, whose energy is no guide to how strongly the face binds it.", "rev-vdW-DF2": -7.55, "r²SCAN+rVV10": -7.74, "optB88-vdW": -7.34, "RPBE": -5.61}, {"member": "Mo(321)", "note": "In DFT 4 of its 5 starts didn't stay whole, and the lowest of those became MoBr* + 2 Br*, so this minimum may be a high and short-lived one, whose energy is no guide to how strongly the face binds it.", "rev-vdW-DF2": -6.02, "r²SCAN+rVV10": -6.06, "optB88-vdW": -5.92, "RPBE": -4.1}, {"member": "Mo₃Si(110)", "rev-vdW-DF2": -4.62, "r²SCAN+rVV10": -4.3, "optB88-vdW": -4.48, "RPBE": -2.78}, {"member": "Mo₅Si₃(110)", "rev-vdW-DF2": -5.29, "r²SCAN+rVV10": -5.14, "optB88-vdW": -5.13, "RPBE": -3.49}, {"member": "hexagonal MoSi₂(10-11)", "note": "It moves an atom of the slab by 1.16 Å, so it doesn't simply lie on the face as that was cut. In DFT 1 of its 5 starts didn't stay whole, and the lowest of those became MoBr2* + Br*, so this minimum may be a high and short-lived one, whose energy is no guide to how strongly the face binds it.", "rev-vdW-DF2": -4.08, "r²SCAN+rVV10": -3.96, "optB88-vdW": -3.99, "RPBE": -2.32}, {"member": "tetragonal MoSi₂(110)", "rev-vdW-DF2": -5.17, "r²SCAN+rVV10": -4.93, "optB88-vdW": -5.08, "RPBE": -3.36}, {"member": "tetragonal MoSi₂(112)", "rev-vdW-DF2": -5.16, "r²SCAN+rVV10": -5.07, "optB88-vdW": -4.98, "RPBE": -3.67}], "agreement": {"margin": 0.05, "all methods but RPBE": {"on_each_member's_sign": {"agree": 7, "disagree": 0}, "on_each_pair's_order": {"agree": 19, "disagree": 1, "too_close_to_tell": 1}}, "all methods": {"on_each_member's_sign": {"agree": 7, "disagree": 0}, "on_each_pair's_order": {"agree": 18, "disagree": 2, "too_close_to_tell": 1}}, "r²SCAN+rVV10 against rev-vdW-DF2": {"on_each_member's_sign": {"agree": 7, "disagree": 0}, "on_each_pair's_order": {"agree": 20, "disagree": 0, "too_close_to_tell": 1}, "mean_difference": 0.0986, "mean_absolute_difference_as_percent_of_the_mean_size": 3.0, "mean_absolute_difference_in_changes_between_members_as_percent_of_their_mean_size": 16.1}, "optB88-vdW against rev-vdW-DF2": {"on_each_member's_sign": {"agree": 7, "disagree": 0}, "on_each_pair's_order": {"agree": 19, "disagree": 0, "too_close_to_tell": 2}, "mean_difference": 0.139, "mean_absolute_difference_as_percent_of_the_mean_size": 2.6, "mean_absolute_difference_in_changes_between_members_as_percent_of_their_mean_size": 4.5}, "RPBE against rev-vdW-DF2": {"on_each_member's_sign": {"agree": 7, "disagree": 0}, "on_each_pair's_order": {"agree": 19, "disagree": 1, "too_close_to_tell": 1}, "mean_difference": 1.79, "mean_absolute_difference_as_percent_of_the_mean_size": 33.1, "mean_absolute_difference_in_changes_between_members_as_percent_of_their_mean_size": 12.8}}}]}